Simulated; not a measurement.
{"fragment": "AlH2(hfac)", "formula": "AlC5H3O2F6", "abbreviations": {"hfac": "hexafluoroacetylacetonate, C5HO2F6"}, "face": "θ-CuAl₂(101)", "about": "Part of a network of reactions for the thermal atomic layer deposition of CuAl2 on itself. The slab was cut from the crystal at rev-vdW-DF2's lattice (a = 6.044, c = 4.870 Å), and is 6.3 Å thick, with its lowest 42% of atoms held and Al and Cu outermost. In rev-vdW-DF2 its surface energy is 20% above that of the lowest face that was tried, (001), at chemical potentials midway between those of the film's equilibria with its two neighbouring solids. In rev-vdW-DF2's tests of this slab with Cl, CO and an adatom, a finer k-mesh than the energies' moved an energy of adsorption by up to 0.03 eV (2.5%), a wider cell (where the site was the same) by 0.01 eV (1.1%), and more held layers by 0.11 eV (10.4%), where the percentages are of those energies' mean size. By rev-vdW-DF2's static energies this ending would take up more Al even at the film's Al-poor limit, so a lone fragment here binds to a face that would probably be partly covered. The film is taken to be this form of the crystal, though it may grow in another, or be amorphous.", "method": "Plane-wave PAW DFT. rev-vdW-DF2 made the structures and vibrations, from starts that learned potentials proposed, and r²SCAN+rVV10, optB88-vdW and RPBE are single points on those structures. optB88-vdW is close kin to rev-vdW-DF2, so their agreement shows little, and RPBE has no dispersion, so it binds large fragments too weakly. A star marks what is adsorbed. Each fragment is alone in its cell on a clean face, where a film that grows is crowded and rough. Energies are electronic, with no zero-point energy unless they say so. The slab is Al64Cu32, with its lowest 40 atoms held, in a cell of 1.88 nm² by 25 Å, with a dipole correction. Its k-mesh is 2×2 shifted for structures and 2×2 shifted for energies, which are extrapolated from a Gaussian smearing of 0.2 eV. Each energy had a search for lower electronic states. rev-vdW-DF2's also tested for a magnet, and the other methods have spin only where it found one. Free molecules and solids were relaxed in rev-vdW-DF2 too, in cells and meshes of their own, and each method has one cutoff for them and the slab. Atoms count as bonded within 1.22 times the sum of their covalent radii plus 0.1 Å, and hollows of different stacking aren't told apart. Wavenumbers are with the slab held still, so by the reduced mass the stretch of a bond to one of its atoms is too low, by up to about half where that atom is much the lighter.", "search": "The learned potential PET-MAD relaxed 112 starts, which were made by docking it at random sites. It then tried 96 changes to the lowest. Another learned potential relaxed 144 more starts. DFT relaxed 4 of the proposed structures.", "known_errors": ["Against 9 binding energies of H, O and small molecules on Ru, Rh and Ir, derived from measurements, the mean absolute error was 0.33 eV (29% of the mean size) in rev-vdW-DF2, 0.49 (43%) in r²SCAN+rVV10, 0.33 (29%) in optB88-vdW and 0.29 (25%) in RPBE. In rev-vdW-DF2, all of them were too strong. RPBE's error is mostly that of NH₃ and two alkanes, which it binds too weakly or not at all. In rev-vdW-DF2, 7 differences between them of over 0.2 eV (0.61 on average) were 25% off, and 100% had the right sign. So rev-vdW-DF2 missed our pass mark (0.2 eV and 25%, with differences under 50% off and 85% right in sign). Trends between faces are barely tested. No measured case had a halogen, a precursor or a large ligand, or was on Mo or a compound.", "In all 26 whole reactions that were checked against tabulated enthalpies (of metal halides, carbonyls and RuO₄), all four methods put the way from the gaseous precursor to the film too far uphill, by a mean 1.6 to 1.9 eV a molecule (47% to 57% of the mean size). Their spread doesn't show this error, and how it's shared among the steps is unknown.", "A random 75 early fragments were searched again, about three times as hard and from another seed. In rev-vdW-DF2 that found a state over 0.1 eV lower (3% of a mean formation energy) in 6 of them, by at most 0.8 eV. The larger ones among them had had about 50 to 65 starts on PET-MAD, where later ones have 112."], "first_starts_that_became_something_else_on_PET-MAD": {"AlH(hfac)* + H*": 21, "AlH2(CF2C(O)CHC(CF3)O)* + F*": 9, "AlH(CF2C(O)CHC(CF3)O)* + F* + H*": 3, "AlH2(CF2C(O)CHC(CF2)O)* + 2 F*": 1, "others": 6}, "adsorption_energy_eV": {"reaction": "AlH2(hfac)(g) → AlH2(hfac)*", "rev-vdW-DF2": -2.02, "r²SCAN+rVV10": -2.38, "optB88-vdW": -2.17, "RPBE": -0.3, "range": "2.08 eV, 121% of their mean size (0.36 eV without RPBE)", "signs": "agree"}, "formation_energy_eV": {"reaction": "Al(solid) + 2 H2O(g) + 5 CH4(g) + 6 HF(g) → AlH2(hfac)* + 13.5 H2(g)", "rev-vdW-DF2": 6.76, "r²SCAN+rVV10": 7.2, "optB88-vdW": 6.14, "RPBE": 10.2, "range": "4.06 eV, 54% of their mean size (1.06 eV without RPBE)", "signs": "agree"}, "desorption": {"about": "Whole, by detailed balance with an ideal gas, assuming that every collision sticks with no barrier, on 15 sites a nm². It may react sooner. The adsorbate's atoms vibrate harmonically on a rigid slab, with imaginary modes and those under 50 cm⁻¹ raised to that, which understates the entropy of what is loosely bound.", "°C": [200, 300, 400], "rev-vdW-DF2_zero_point_change_on_adsorbing_eV": -0.03, "free_energy_of_adsorption_at_10_Pa_eV": {"rev-vdW-DF2": [-0.53, -0.22, 0.08], "r²SCAN+rVV10": [-0.9, -0.59, -0.28], "optB88-vdW": [-0.68, -0.37, -0.06]}, "log10_rate_constant_per_s": {"rev-vdW-DF2": [-2.0, 1.7, 4.3], "r²SCAN+rVV10": [-5.8, -1.5, 1.6], "optB88-vdW": [-3.5, 0.4, 3.2], "range": [3.8, 3.2, 2.7]}, "unbound_at_this_structure_or_too_weakly_bound_for_a_rate_in": ["RPBE"]}, "in_rev-vdW-DF2": {"bonded": "Al to 2 Al and 1 Cu; H to 1 Cu; O to 1 Al (×2); C to 1 Al", "bonds_to_the_slab_Å": {"Al1–Cu(s)": [2.47], "Al1–Al(s)": [3.05, 3.11], "H3–Cu(s)": [1.6], "O4–Al(s)": [1.96], "C5–Al(s)": [2.15], "O9–Al(s)": [1.98]}, "own_bonds_Å": {"Al1–H2": 1.57, "Al1–H3": 1.8, "Al1–O4": 1.86, "O4–C5": 1.45, "C5–C6": 1.48, "C6–C8": 1.34, "Al1–O9": 1.87, "C8–O9": 1.39, "C8–C10": 1.51, "C10–F11": 1.36, "C10–F12": 1.36, "C10–F13": 1.35, "C5–C14": 1.53, "C14–F15": 1.36, "C14–F16": 1.36, "C14–F17": 1.36}, "bader_charge_e": -1.57, "bader_charges_e": {"Al1": 2.3, "O4": -1.42, "C5": -0.01, "C6": -0.02, "C8": 0.47, "O9": -1.43, "C10": 1.75, "F11": -0.61, "F12": -0.64, "F13": -0.63, "C14": 1.72, "F15": -0.65, "F16": -0.62, "F17": -0.63}, "work_function_eV": {"clean": 4.58, "with_it": 4.83}, "d_band_centre_of_the_bonded_atoms_when_clean_eV": -3.3, "largest_move_of_a_slab_atom_Å": 0.45, "wavenumbers_cm-1": "25 39 49 54 59 82 100 127 144 181 193 218 262 272 286 291 322 360 377 425 462 481 503 510 526 536 573 593 607 629 650 687 741 790 834 869 929 997 1022 1054 1071 1080 1100 1132 1172 1257 1304 1447 1634 1938 3101", "poses_and_their_eV_above_it_on_the_structures_mesh": [["Al to 2 Al and 1 Cu; H to 1 Cu; O to 1 Al (×2); C to 1 Al", 0.0], ["Al to 2 Al and 1 Cu; H to 1 Cu; O to 1 Al (×2); C to 1 Cu", 0.13], ["Al to 2 Al and 1 Cu; H to 1 Al and 1 Cu; O to 1 Al (×2); C to 1 Al", 0.14]], "structure_Å": "Al1 0.00 0.00 2.00; H2 0.36 -0.57 3.43; H3 1.52 0.38 1.11; O4 -1.72 -0.43 1.44; C5 -2.88 0.37 1.81; C6 -2.56 1.66 2.46; H7 -3.39 2.12 2.99; C8 -1.39 2.33 2.48; O9 -0.23 1.85 1.89; C10 -1.19 3.56 3.33; F11 -0.41 3.28 4.40; F12 -0.57 4.56 2.65; F13 -2.36 4.05 3.78; C14 -3.73 -0.44 2.78; F15 -4.05 -1.67 2.30; F16 -3.11 -0.65 3.97; F17 -4.90 0.21 3.04; Al(s) -1.51 -1.33 -0.29; Cu(s) 0.92 -0.13 -0.29; Al(s) 0.43 2.44 0.13; Al(s) -3.89 0.86 -0.02"}, "run_times": ["a search for a fragment's poses with the learned potential PET-MAD (113 atoms): 904 s on 16 vCPUs (Intel Xeon).", "relaxations with a learned potential, and not DFT (113 atoms): 57 s on one shared H100.", "rev-vdW-DF2 relaxation of a slab, 5 runs (96 to 113 atoms): 142 to 459 s each on 16 vCPUs (AMD EPYC, Intel Xeon).", "rev-vdW-DF2 single point on a slab, with a search for lower electronic states, 3 runs (96 to 113 atoms): 40 to 294 s each on 16 vCPUs (Intel Xeon).", "r²SCAN+rVV10 single point on a slab, with a search for lower electronic states, 2 runs (96 to 113 atoms): 136 to 362 s each on 16 vCPUs (Intel Xeon).", "optB88-vdW single point on a slab, with a search for lower electronic states, 2 runs (96 to 113 atoms): 31 to 115 s each on 16 vCPUs (AMD EPYC, Intel Xeon).", "RPBE single point on a slab, with a search for lower electronic states, 2 runs (96 to 113 atoms): 27 to 38 s each on 16 vCPUs (AMD EPYC).", "rev-vdW-DF2 force constants of an adsorbate by finite differences in the DFT code, 3 runs (113 atoms): 1,212 to 2,175 s each on 16 vCPUs (AMD EPYC, Intel Xeon)."]}